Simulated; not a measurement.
{"series": "Interstitial O at the dislocations of Si", "what_changes": "the dislocation", "about": "These values are gathered from the members' own records, and the series may have further members that aren't given here. A pair of members is compared in the methods that have both. The methods disagree on it if two put it in opposite orders, each by more than any stated margin, and it's otherwise too close to tell if one is within that margin. Signs are counted likewise. A percentage is null where the mean size is within the margin. Agreement between methods doesn't show that they're right.", "quantities": [{"quantity": "the binding energy at the best place found, with the Fermi level at mid-gap unless a note says otherwise, in eV (positive for attraction)", "methods_and_checks": ["Plane-wave PAW DFT, on periodic arrays of dislocations 1 to 4 nm apart. r²SCAN relaxed the structures, and the other methods are single points. This kind of calculation missed its small check against measurements. In Si, r²SCAN binds neutral O 44% and neutral B 90% more strongly than measured, and neutral Au 53% more weakly, though measurements average over sites. A weaker check of sites, mostly against images of nitride alloys, passed with 9 of 10: in eight cases in GaN, AlN and diamond (four from one experiment) r²SCAN puts the solute on the observed side of the core, as its size alone would, and in GaN it picks the dislocation that gathers more Al, but not the one that gathers more Mg. Binding energies in other hosts, and the charge levels, are unchecked."], "members": [{"member": "30° Shockley partial", "note": "Its record lists doubts.", "r²SCAN": 0.92, "HSE06": 0.93, "dielectric-dependent r²SCAN hybrid": 0.94}, {"member": "90° Shockley partial (double period)", "note": "Its record lists doubts.", "r²SCAN": 1.06, "HSE06": 1.07, "dielectric-dependent r²SCAN hybrid": 1.09}, {"member": "90° Shockley partial (single period)", "note": "Its record lists doubts.", "r²SCAN": 0.94, "HSE06": 0.93, "dielectric-dependent r²SCAN hybrid": 0.95}, {"member": "Frank partial of interstitial type", "r²SCAN": 1.39, "HSE06": 1.4, "dielectric-dependent r²SCAN hybrid": 1.42}, {"member": "Frank partial of vacancy type", "r²SCAN": 1.42, "HSE06": 1.43, "dielectric-dependent r²SCAN hybrid": 1.45}, {"member": "perfect 60° dislocation (glide set)", "note": "In r²SCAN the clean cell would itself take up charge at that Fermi level, so the neutral line isn't the true reference there.", "r²SCAN": 1.44, "HSE06": 1.46, "dielectric-dependent r²SCAN hybrid": 1.47}, {"member": "Lomer edge dislocation", "note": "Its record lists doubts.", "r²SCAN": 1.5, "HSE06": 1.53, "dielectric-dependent r²SCAN hybrid": 1.53}, {"member": "perfect screw dislocation (glide set)", "note": "Its record lists doubts.", "r²SCAN": 1.35, "HSE06": 1.35, "dielectric-dependent r²SCAN hybrid": 1.38}], "agreement": {"margin": 0.03, "all methods": {"on_each_member's_sign": {"agree": 8, "disagree": 0}, "on_each_pair's_order": {"agree": 25, "disagree": 0, "too_close_to_tell": 3}}, "HSE06 against r²SCAN": {"on_each_member's_sign": {"agree": 8, "disagree": 0}, "on_each_pair's_order": {"agree": 25, "disagree": 0, "too_close_to_tell": 3}, "mean_difference": 0.01, "mean_absolute_difference_as_percent_of_the_mean_size": 1.0, "mean_absolute_difference_in_changes_between_members_as_percent_of_their_mean_size": 4.9}, "dielectric-dependent r²SCAN hybrid against r²SCAN": {"on_each_member's_sign": {"agree": 8, "disagree": 0}, "on_each_pair's_order": {"agree": 25, "disagree": 0, "too_close_to_tell": 3}, "mean_difference": 0.0262, "mean_absolute_difference_as_percent_of_the_mean_size": 2.1, "mean_absolute_difference_in_changes_between_members_as_percent_of_their_mean_size": 2.5}}}]}